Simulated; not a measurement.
{"formula": "Bi2O2(SeO3)", "space_group": "Aem2", "property": "relaxed structure and ground state", "method": {"name": "HSEsol", "program": "dft", "in_general": "The crystal is relaxed with density functional theory in a plane-wave PAW code, using HSEsol, a hybrid of PBEsol with a quarter of exact exchange at short range, with spin. DFT starts from a learned potential's guess (PET-MAD or PET-OMat) where that lies near the starting structure, and from the starting structure too where the guess goes far. A few collinear magnetic orders are tried wherever a moment survives, and the relaxation keeps the starting symmetry unless such an order lowers it. All this is at 0 K, for perfectly ordered crystals, without zero-point energy, spin–orbit coupling, a Hubbard U or long-range dispersion forces. Here r²SCAN relaxes each crystal first and searches its magnetic orders. HSEsol then relaxes it again on a coarser k-mesh, and its energy is corrected to the usual mesh by the change that r²SCAN shows between the two. In HSE06, where we tested it, that leaves an error of about 2 meV per atom in an insulator, and up to 20 in a metal. Where both functionals give a crystal no moments and a gap of over 0.15 eV, and r²SCAN shows that the coarser mesh displaces its structure, that is corrected in the same way.", "caveats": ["Spin–orbit coupling, which is left out, may narrow this gap. In our tests on 266 insulators with bismuth, pooled over methods from PBE and r²SCAN to hybrids and G₀W₀, it took 0.45 eV off the gap in the median, and up to 1.7.", "HSEsol keeps HSE06's screening length, which HSE06's authors chose partly by its agreement with 13 solids' measured band gaps, and this crystal may have been among them."]}, "structure": {"cell": {"a": 11.385, "b": 16.235, "c": 5.441}, "sites": [["Bi", "4c", 0.1197, 0.25, 0], ["Bi", "4c", 0.3755, 0.25, 0.4663], ["Bi", "8d", 0.1092, 0.085, 0.4591], ["Se", "8d", 0.3576, 0.0875, 0.9555], ["O", "4a", 0, 0, 0.2502], ["O", "4c", 0.204, 0.25, 0.3565], ["O", "8d", 0.0139, 0.1612, 0.1871], ["O", "8d", 0.2323, 0.055, 0.086], ["O", "8d", 0.2996, 0.1567, 0.7545], ["O", "8d", 0.4186, 0.1484, 0.1719]], "relaxed_in": "HSEsol", "starting_structure": "a measured one from the Crystallography Open Database", "before_relaxation": {"space_group": "Aem2", "cell": {"a": 11.425, "b": 16.244, "c": 5.487}, "sites": [["Bi", "4c", 0.1211, 0.25, 0], ["Bi", "4c", 0.3767, 0.25, 0.4642], ["Bi", "8d", 0.1106, 0.0854, 0.4611], ["Se", "8d", 0.3582, 0.0867, 0.9544], ["O", "4a", 0, 0, 0.2511], ["O", "4c", 0.2027, 0.25, 0.3631], ["O", "8d", 0.0123, 0.1619, 0.1891], ["O", "8d", 0.2312, 0.0565, 0.0801], ["O", "8d", 0.3046, 0.155, 0.7471], ["O", "8d", 0.4191, 0.1487, 0.1661]]}}, "values": {"volume_Å3_per_atom": 15.71, "density_g_per_cm3": 7.62, "formation_energy_eV_per_atom": -1.125, "band_gap_eV": 4.11, "least_direct_gap_eV": 4.2, "magnetic_order": "none"}, "measured": ["Measured at an unlisted temperature: a = 11.425 Å, b = 16.244 Å and c = 5.487 Å (Rademacher et al., Zeitschrift für Kristallographie - New Crystal Structures 216, 29, 2001; COD 8100904). The relaxed volume is 1.2% smaller. In the measured cell, the relaxed fractional coordinates put every atom within 0.08 Å of its measured place."], "notes_on_the_results": {"notes": ["Relaxed Bi₂O₂(SeO₃): space group Aem2, 32 atoms in the primitive cell, 15.71 Å³ per atom, 7.62 g/cm³", "Neighbours: Bi1 has 7 O (3 at 2.14 to 2.16 and 4 at 2.70 to 2.88 Å) [BiO₃ trigonal pyramid; 2 more O at 3.45 Å]. Bi2 has 5 O (1 at 2.04 and 4 at 2.35 Å). Bi3 has 8 O at 2.18 to 2.94 Å. Se has 3 O (1 at 1.68, 1 at 1.69 and 1 at 1.70 Å) [SeO₃ trigonal pyramid]. O1 has 4 Bi (2 at 2.18 and 2 at 2.44 Å, the nearest two 117° apart). O2 has 4 Bi (1 at 2.04, 1 at 2.16 and 2 at 2.94 Å, the nearest two 133° apart). O3 has 4 Bi (3 at 2.14 to 2.24 and 1 at 2.70 Å). O4 has 1 Se at 1.68 Å and 2 Bi at 2.51 and 2.76 Å. O5 has 1 Se at 1.70 Å and 3 Bi (1 at 2.35, 1 at 2.88 and 1 at 2.94 Å). O6 has 1 Se at 1.69 Å and 1 Bi at 2.35 Å (Se–O–Bi 143°). The shortest Bi–Bi distance is 3.66 Å.", "The strongest bonds, judged by their lengths, form layers, and the shortest contact between those is Bi–O at 3.08 Å.", "Formation energy: −1.125 eV per atom, from rhombohedral Bi (space group R-3m), trigonal Se (space group P3_121) and O₂ molecules.", "Magnetism: no moments.", "r²SCAN had relaxed the crystal to 16.19 Å³ per atom.", "Band gap (HSEsol): 4.11 eV, indirect, from the zone-boundary point k = (0.5, 1, 0) to the zone-boundary point k = (0.5, 0, 0). The least direct gap is 4.20 eV, at the zone-boundary point k = (0.5, 1, 0). Spin–orbit coupling, which is left out, may narrow this gap. In our tests on 266 insulators with bismuth, pooled over methods from PBE and r²SCAN to hybrids and G₀W₀, it took 0.45 eV off the gap in the median, and up to 1.7. On this structure r²SCAN's gap is 3.51 eV, and its least direct gap is 3.56 eV. Here k is in the reciprocal axes of the conventional cell."]}, "run_times": {"this_calculation": ["The learned potential PET-MAD, first guess at the structure, which DFT may not use (32 atoms): 16 s on 4 vCPUs (AMD EPYC).", "r²SCAN single point, 2 runs (32 atoms): 16 s (6 k-points) and 52 s (16 k-points, spin-polarised) on 4 vCPUs (AMD EPYC).", "r²SCAN single point (32 atoms, 96 k-points): 26 s on 16 vCPUs (Intel Xeon).", "r²SCAN relaxation, 2 runs (32 atoms): 30 s (16 k-points, 8 steps) and 52 s (96 k-points, 2 steps) on 16 vCPUs (Intel Xeon).", "HSEsol relaxation (32 atoms, 6 k-points, 10 steps): 17 min on 16 vCPUs (Intel Xeon).", "r²SCAN single point with band energies, 3 runs (32 atoms, 24 k-points): from 17 s (bands at 32 k-points) to 61 s (bands at 50 k-points) on 16 vCPUs (AMD EPYC), summing to 97 s.", "HSEsol single point with band energies (32 atoms, 12 k-points, bands at 3 k-points): 4.6 min on 16 vCPUs (AMD EPYC).", "Together these used 6.7 vCPU-hours."]}}